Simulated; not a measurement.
{"formula": "YCuSnTe3", "space_group": "P2_1/m", "property": "orbital make-up of the electronic states", "method": {"name": "r²SCAN+rVV10, with Löwdin's projections of the states", "program": "our DFT code", "known_error": "In our tests on 61 crystals, our DFT code and VASP agreed within 0.05 eV on a centre and 1 point on a share nine times in ten, but another choice of orbitals often changes a share by 10 to 60% of itself, and typically moves a centre by 0.1 eV, or by 0.3 for an early metal's d and 0.7 for a metal's p."}, "notes": ["Our DFT code projects the states on free atoms' orbitals, made orthogonal by Löwdin's method, and our own script averages over energy, so counts and shares are approximate.", "A shell's centre is the mean energy of the middle 80% of its filled states, over all its element's atoms, and its marks are the means around their 10% and 90% points. Its count includes its share of the bonds, so a formally empty shell has one too.", "Energies are from the valence-band top, and states are counted down to −12 eV, or −17 for Y 4d, Sn 5s, Sn 5p, Te 5s and Te 5p. A shell may have gaps between its marks, so its centre is a mean and needn't be a level. Weight in a distant band can pull a mark far out, and the centre too.", "The shares of the highest filled and the lowest empty state are means over any states that are degenerate with them. Those within 0.3 eV can differ, since a flatter band nearby can outweigh that state.", "The rest of the states lies in shells that aren't named, such as most elements' outer s, or in no orbital, as between the atoms. Most metals' empty p shells aren't projected on, so their neighbours' counts and shares take in part of that weight.", "The d shell of Y is wide enough to take in part of the neighbours' states, so its weight in the filled states can be too high.", "These states are calculated without spin–orbit coupling, which would split Sn 5p and Te 5p.", "The remaining notes are on the crystal's structure and ground state.", "r²SCAN+rVV10 puts Cu's and Ag's filled d levels too high, so such a compound's gap is typically 0.6 to 1.1 eV too narrow, and can close."], "structure": {"cell": {"a": 8.991, "b": 4.229, "c": 9.496, "beta": 104.17}, "sites": [["Y", "2e", 0.1744, 0.25, 0.169], ["Cu", "2e", 0.5739, 0.25, 0.5733], ["Sn", "2e", 0.684, 0.25, 0.2384], ["Te", "2e", 0.0722, 0.25, 0.8327], ["Te", "2e", 0.2722, 0.25, 0.4954], ["Te", "2e", 0.5921, 0.25, 0.8628]], "relaxed_in": "r²SCAN+rVV10", "starting_structure": "a calculated one from the Alexandria database"}, "values": {"filled_shells": {"Y 4d": {"electrons_per_atom": 2.0, "centre_eV": null, "lower_mark_eV": null, "upper_mark_eV": -1.0}, "Cu 3d": {"electrons_per_atom": 9.8, "centre_eV": -2.29, "lower_mark_eV": -3.4, "upper_mark_eV": -1.1}, "Sn 5s": {"electrons_per_atom": 1.9, "centre_eV": -6.25, "lower_mark_eV": -8.8, "upper_mark_eV": -1.5}, "Sn 5p": {"electrons_per_atom": 1.8, "centre_eV": null, "lower_mark_eV": null, "upper_mark_eV": -1.5}, "Te 5s": {"electrons_per_atom": 1.8, "centre_eV": -11.22, "lower_mark_eV": -11.9, "upper_mark_eV": -8.4}, "Te 5p": {"electrons_per_atom": 4.6, "centre_eV": -2.67, "lower_mark_eV": -4.9, "upper_mark_eV": -0.8}}, "shares_within_0.3_eV_of_the_valence_band_top_percent": {"Te 5p": 60, "Cu 3d": 25, "Y 4d": 5, "Sn 5p": 4, "Sn 5s": 3, "Te 5s": 1, "the rest": 2}, "shares_within_0.3_eV_of_the_conduction_band_bottom_percent": {"Sn 5p": 42, "Y 4d": 32, "Te 5p": 9, "Cu 3d": 3, "Te 5s": 1, "the rest": 14}, "shares_of_the_highest_filled_state_percent": {"Te 5p": 62, "Cu 3d": 24, "Sn 5s": 5, "Y 4d": 4, "Sn 5p": 3, "the rest": 2}, "shares_of_the_lowest_empty_state_percent": {"Sn 5p": 49, "Y 4d": 27, "Te 5p": 5, "Cu 3d": 4, "Te 5s": 1, "the rest": 13}}, "ground_state": {"method": "r²SCAN+rVV10", "program": "our DFT code", "energy_above_hull_meV_per_atom": 63, "magnetic_order": "none"}, "notes_on_the_results": {"notes": ["Part of Y 4d lies far down, among the s bands, which pull its lower mark down to −9.5 eV, and can pull its centre too, which comes out at −3.01 eV, so neither is given as a value.", "Part of Sn 5p lies far down, among the s bands, which pull its lower mark down to −10.8 eV, and can pull its centre too, which comes out at −4.18 eV, so neither is given as a value."]}, "run_times": {"this_property": ["Our DFT code, r²SCAN+rVV10 single point with density of states (12 atoms, 112 k-points, 546-point k-mesh for the density of states): 45 s on 16 vCPUs (Intel Xeon)."]}}